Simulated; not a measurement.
{"series": "Capture at the levels of Mo_i in wurtzite GaN", "what_changes": "the charge", "about": "These values are gathered from the members' own records, and the series may have further members that aren't given here. A pair of members is compared in the methods that have both. The methods disagree on it if two put it in opposite orders, each by more than any stated margin, and it's otherwise too close to tell if one is within that margin. Signs are counted likewise. A percentage is null where the mean size is within the margin. Agreement between methods doesn't show that they're right.", "quantities": [{"quantity": "the level above the valence band, in eV", "methods_and_checks": ["DFT, in supercells of 120 to 224 sites, with the screened hybrid HSE06, r²SCAN with 1/ε∞ of exact exchange (DD-r²SCAN), the middle-range hybrid HISS and plain r²SCAN. Each has its own band edges and its own curves, along the line between the two charges' minima. A small v is a vacancy. HSE06's levels passed their lab check, missing 55 measured ones, mostly in Si, Ge and GaN, by 0.13 eV on average (10% of the gap), while HISS's and r²SCAN's failed it. HSE06's differences within a host missed by 0.14 eV, nearly their own mean size, its only three in oxides were about 0.4 eV too shallow, and no gate oxide or silicon nitride was checked."], "members": [{"member": "(+3/+2)", "HSE06": 1.56, "DD-r²SCAN": 1.83, "HISS": 1.96, "r²SCAN": 1.02}, {"member": "(+2/+1)", "note": "Its own record has further notes.", "HSE06": 2.42, "DD-r²SCAN": 2.69, "HISS": 2.86, "r²SCAN": 1.91}], "agreement": {"margin": 0.03, "all methods": {"on_each_member's_sign": {"disagree": 0}, "on_each_pair's_order": {"disagree": 0}}, "DD-r²SCAN against HSE06": {"on_each_member's_sign": {"disagree": 0}, "on_each_pair's_order": {"disagree": 0}, "mean_difference": 0.27, "mean_absolute_difference_as_percent_of_the_mean_size": 13.6, "mean_absolute_difference_in_changes_between_members_as_percent_of_their_mean_size": 0.0}, "HISS against HSE06": {"on_each_member's_sign": {"disagree": 0}, "on_each_pair's_order": {"disagree": 0}, "mean_absolute_difference_as_percent_of_the_mean_size": 21.1, "mean_absolute_difference_in_changes_between_members_as_percent_of_their_mean_size": 4.7}, "r²SCAN against HSE06": {"on_each_member's_sign": {"disagree": 0}, "on_each_pair's_order": {"disagree": 0}, "mean_difference": -0.525, "mean_absolute_difference_as_percent_of_the_mean_size": 26.4, "mean_absolute_difference_in_changes_between_members_as_percent_of_their_mean_size": 3.5}}}, {"quantity": "the mean of the two charges' relaxation energies, in eV", "methods_and_checks": ["DFT, in supercells of 120 to 224 sites, with the screened hybrid HSE06, r²SCAN with 1/ε∞ of exact exchange (DD-r²SCAN), the middle-range hybrid HISS and plain r²SCAN. Each has its own band edges and its own curves, along the line between the two charges' minima. A small v is a vacancy. These missed their lab check: 20 in HSE06, mostly in GaN, were too large by 0.17 eV on average (53% of their mean), as an offset and not a factor, though changes within a host were good to 28%."], "members": [{"member": "(+3/+2)", "HSE06": 0.71, "DD-r²SCAN": 0.75, "HISS": 0.77, "r²SCAN": 0.72}, {"member": "(+2/+1)", "note": "Its own record has further notes.", "HSE06": 0.66, "DD-r²SCAN": 0.7, "HISS": 0.72, "r²SCAN": 0.62}], "agreement": {"margin": 0.03, "all methods": {"on_each_member's_sign": {"disagree": 0}, "on_each_pair's_order": {"disagree": 0}}, "DD-r²SCAN against HSE06": {"on_each_member's_sign": {"disagree": 0}, "on_each_pair's_order": {"disagree": 0}, "mean_difference": 0.04, "mean_absolute_difference_as_percent_of_the_mean_size": 5.8, "mean_absolute_difference_in_changes_between_members_as_percent_of_their_mean_size": 0.0}, "HISS against HSE06": {"on_each_member's_sign": {"disagree": 0}, "on_each_pair's_order": {"disagree": 0}, "mean_difference": 0.06, "mean_absolute_difference_as_percent_of_the_mean_size": 8.8, "mean_absolute_difference_in_changes_between_members_as_percent_of_their_mean_size": 0.0}, "r²SCAN against HSE06": {"on_each_member's_sign": {"disagree": 0}, "on_each_pair's_order": {"disagree": 0}, "mean_difference": -0.015, "mean_absolute_difference_as_percent_of_the_mean_size": 3.6, "mean_absolute_difference_in_changes_between_members_as_percent_of_their_mean_size": 100.0}}}, {"quantity": "the classical barrier to capturing an electron, in eV, where the level is in the gap and the curves give one under 2.5", "methods_and_checks": ["DFT, in supercells of 120 to 224 sites, with the screened hybrid HSE06, r²SCAN with 1/ε∞ of exact exchange (DD-r²SCAN), the middle-range hybrid HISS and plain r²SCAN. Each has its own band edges and its own curves, along the line between the two charges' minima. A small v is a vacancy. These missed their lab check: half of 16 in HSE06 were 0.12 to 2.3 eV where the measured activation energy is under 0.09, so a high one doesn't show that the real capture is slow."], "members": [{"member": "(+3/+2)", "note": "HSE06's, DD-r²SCAN's, HISS's and r²SCAN's rest on an extended curve."}, {"member": "(+2/+1)", "note": "Its own record has further notes. HSE06's and DD-r²SCAN's rest on an extended curve.", "HSE06": 0.01, "DD-r²SCAN": 0.05, "r²SCAN": 0.01}]}, {"quantity": "the classical barrier to capturing a hole, in eV, where the level is in the gap and the curves give one under 2.5", "methods_and_checks": ["DFT, in supercells of 120 to 224 sites, with the screened hybrid HSE06, r²SCAN with 1/ε∞ of exact exchange (DD-r²SCAN), the middle-range hybrid HISS and plain r²SCAN. Each has its own band edges and its own curves, along the line between the two charges' minima. A small v is a vacancy. These missed their lab check: half of 16 in HSE06 were 0.12 to 2.3 eV where the measured activation energy is under 0.09, so a high one doesn't show that the real capture is slow."], "members": [{"member": "(+3/+2)", "r²SCAN": 0.03}, {"member": "(+2/+1)", "note": "Its own record has further notes. HSE06's is not found, as too few points count. r²SCAN's rests on an extended curve."}]}]}